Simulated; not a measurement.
{"formula": "LiLaS2", "space_group": "P2_1/c", "property": "lattice thermal conductivity", "of": {"temperature_K": 600}, "method": {"name": "the phonons' Boltzmann equation with three-phonon, four-phonon and isotope scattering, and wave-like tunnelling between branches, on forces from r²SCAN", "program": "The DFT code, phono3py 4.13 and FourPhonon 1.3, with our own scripts for the force constants", "known_error": "In our tests near 300 K, some in PBEsol, crystals that were too anharmonic for this method or had imaginary modes came out at 0.3 to 4 times the measured value."}, "notes": ["The crystal is taken as perfectly ordered, and any mixing of its elements on one kind of site, as in a solid solution, would usually lower the conductivity, and greatly if their masses differ widely.", "An element's sites are numbered in the order in which the structure lists them.", "Wavevectors q are in the reciprocal axes of the conventional cell.", "The remaining notes are on the crystal's structure and ground state.", "The gap in r²SCAN is typically 20 to 30% too narrow, by our tests."], "caution": "Some of these results are doubtful; see the notes after them.", "values": {"conductivity_W_per_m_K": null}, "structure": {"cell": {"a": 6.944, "b": 7.384, "c": 7.005, "beta": 101.81}, "sites": [["Li", "4e", 0.1737, 0.1415, 0.1848], ["La", "4e", 0.297, 0.5671, 0.1953], ["S", "4e", 0.0716, 0.6339, 0.7996], ["S", "4e", 0.4152, 0.2375, 0.986]], "relaxed_in": "r²SCAN", "starting_structure": "a calculated one from the Alexandria database"}, "ground_state": {"method": "r²SCAN", "program": "dft", "energy_above_hull_meV_per_atom": 0, "magnetic_order": "none"}, "notes_on_the_results": {"notes": ["The conductivity isn't settled, since at 600 K the calculated widths of its phonons are on average 16.7% of their frequencies, counting none as over 100%, and we trust this perturbation theory only up to 8%. Without four-phonon scattering, whose calculated rates are unsure once they are so high, the mean width would be 10.2%. The fitted force constants give no imaginary phonon.", "The solution itself came to 0.93 W/(m K), as a mean over directions. That and the figures below may be far off, and count as no values. In our tests, crystals that were too anharmonic mostly came out at 0.4 to 0.9 times their measured conductivities, but CuI at 4 times. The force constants were fitted to the forces in 86 randomly displaced supercells, with Born charges found by perturbation theory with r²SCAN.", "By direction, the solution came to 1.01 W/(m K) along a, 0.94 along b and 0.84 along c.", "The heat capacity is 1.83 MJ/(m³ K). In displacements as large as classical thermal motion's, the cubic forces are 27% of the harmonic ones. The strongest bonds set that figure, which says little of a loosely held atom. Over all the modes, most of which carry little heat, the phonons' widths are on average 16.7% of their frequencies, and would be 10.2% without four-phonon scattering. Four-phonon collisions make 12% of the scattering of those that carry the heat.", "Half of the heat is carried by phonons below 40 cm⁻¹, and nine tenths below 85, in a spectrum that reaches 476 and whose widest gap runs from 311 to 372. Half is carried by free paths of over 11 nm, in modes that hold 0.42% of the heat capacity. Half is carried by phonons that are faster than 2.7 km/s, and half by those that live longer than 4.3 ps. These medians follow whichever modes still carry the heat, so more scattering can raise them.", "By frequency, in steps of 20 cm⁻¹ from zero, the shares of the heat are 7, 42, 27, 13, 4, 1, 0, 1 and 1%, with 4% above 180. By branch, counted from the lowest at each wavevector, the first 6 carry 24, 35, 27, 2, 1 and 1%, and the other 42 together 9%.", "These are the 8 modes with the largest shares of the heat on this mesh of 441 wavevectors, each with its number of equivalent wavevectors, its frequency, speed and lifetime, and their joint share: branch 3 at q = (0, 1/7, 0), ×2, 36 cm⁻¹, 5.4 km/s, 9.8 ps, 4.9%; branch 3 at q = (1/9, 0, 0), ×2, 28 cm⁻¹, 5.0 km/s, 13 ps, 4.2%; branch 2 at q = (1/9, 1/7, 0), ×4, 26 cm⁻¹, 2.9 km/s, 17 ps, 3.9%; branch 3 at q = (1/9, 1/7, 0), ×4, 46 cm⁻¹, 5.2 km/s, 4.3 ps, 3.1%; branch 2 at q = (1/9, 0, 0), ×2, 17 cm⁻¹, 3.1 km/s, 21 ps, 2.6%; branch 2 at q = (0, 1/7, 0), ×2, 21 cm⁻¹, 3.1 km/s, 14 ps, 2.4%; branch 2 at q = (0, 1/7, 1/7), ×4, 28 cm⁻¹, 3.0 km/s, 9.2 ps, 2.4%; branch 3 at q = (1/9, 0, −1/7), ×2, 38 cm⁻¹, 4.5 km/s, 6.8 ps, 2.2%. The modes nearest Γ also stand for the longer waves that the mesh misses, so their shares, and those of the lowest frequencies, depend on the mesh.", "It would be 11% higher without four-phonon scattering, the same with one isotope of each element, and the same by relaxation times. Tunnelling between modes gives 34% of it, or 0.32 W/(m K), which is left out of the shares of the heat above. Our own correction for the longest sound waves, which phono3py's mesh samples poorly, gives 11% of the conductivity. In grains of 100 nm, whose walls scatter every phonon, it is 0.82 W/(m K), or 88% as much. That includes 0.32 W/(m K) of tunnelling, which was calculated again with the walls' scattering added to the modes' widths. Of the heat in those grains, tunnelling aside, half is carried below 45 cm⁻¹ and nine tenths below 96, and the lowest three branches carry 83%. With tunnelling, the conductivity within such a grain is 0.87 W/(m K) along a, 0.82 along b and 0.77 along c. Tunnelling isn't calculated again for the mean values without four-phonon scattering and with one isotope of each element, but is held at 0.32 W/(m K).", "By the fitted force constants, the lowest optical mode at Γ is 85 cm⁻¹, moving the atoms mostly along c, with 85% of its kinetic energy on La and 11% on S (10% on S1); and the lowest mode of the waves that double the cell, at q = (1/2, 0, 0), is 44 cm⁻¹, moving the atoms mostly along c, with 70% of its kinetic energy on La and 23% on S (16% on S2). A mode can be low because its atoms are heavy, so these shares needn't show which atom is held most loosely.", "At 600 K its phonons are strongly damped. Heat then also shifts their frequencies, which is left out, and can change the value by a third or more.", "A separate calculation of its harmonic spectrum, by frozen waves, found no imaginary mode at its own wavevectors."]}, "run_times": {"this_property": ["Drawing of randomly displaced supercells: 2 s on 4 vCPUs (AMD EPYC).", "r²SCAN single point, 90 runs: from 5 s (48 atoms, 6 k-points) to 41 s (80 atoms, 9 k-points) on 16 vCPUs, summing to 22 min.", "r²SCAN DFPT permittivity and Born charges with their ground state (16 atoms, 40 k-points, further k-points of its own for the field's response): 22 s on 16 vCPUs (AMD EPYC).", "phono3py and FourPhonon, phonon Boltzmann transport with three-phonon scattering and randomly sampled four-phonon processes, after a fit of force constants to given forces (16 atoms, 441 three-phonon q-points): 4.8 min on 16 vCPUs (Intel Xeon).", "Together these used 7.2 vCPU-hours."]}}